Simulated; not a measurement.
{"formula": "C15H12O7", "space_group": "P-1", "property": "Bader charges", "method": {"name": "r²SCAN+rVV10, with Bader's analysis of the density", "program": "our DFT code", "known_error": "In our tests on over 100 crystals, our DFT code's and VASP's mean charges of an element differed by 0.01 e in the median, and by about 0.3 e at most, in perchlorates, where our DFT code's match a calculation with all the electrons."}, "notes": ["Sites are numbered by element in the order of the structure's list, and are given only where an element's atoms differ by 0.05 e or more.", "A Bader charge is not an oxidation state: in a salt it's usually smaller, and in an alloy it also counts how the atoms share the space.", "Our own script averages the atoms' charges, and gives any maximum of the density on a bond between two like atoms of a non-metal or metalloid to those atoms.", "The remaining notes are on the crystal's structure and ground state.", "In a crystal of molecules, the gap in r²SCAN+rVV10 was typically 35 to 45% narrower than by G₀W₀ in our tests."], "structure": {"cell": {"a": 7.791, "b": 8.003, "c": 11.033, "alpha": 70.59, "beta": 85.03, "gamma": 79}, "sites": [["C", "2i", -0.0013, 0.1653, 0.3206], ["C", "2i", 0.1134, 0.9721, 0.6434], ["C", "2i", 0.1654, 0.8881, 0.1212], ["C", "2i", 0.1647, 0.0854, 0.3167], ["C", "2i", 0.1709, 0.8879, 0.3524], ["C", "2i", 0.1878, 0.348, 0.9206], ["C", "2i", 0.2488, 0.6008, 0.3037], ["C", "2i", 0.2542, 0.8042, 0.2494], ["C", "2i", 0.2573, 0.36, 0.0283], ["C", "2i", 0.2692, 0.8211, 0.0202], ["C", "2i", 0.2907, 0.2814, 0.8314], ["C", "2i", 0.3649, 0.3294, 0.4614], ["C", "2i", 0.4356, 0.3021, 0.0499], ["C", "2i", 0.4548, 0.762, 0.0404], ["C", "2i", 0.4686, 0.2296, 0.8508], ["H", "2i", 0.0518, 0.6934, 0.6985], ["H", "2i", 0.0325, 0.8614, 0.128], ["H", "2i", 0.0489, 0.3906, 0.9047], ["H", "2i", 0.157, 0.0344, 0.0906], ["H", "2i", 0.177, 0.4114, 0.0973], ["H", "2i", 0.2422, 0.8161, 0.4416], ["H", "2i", 0.2318, 0.303, 0.4767], ["H", "2i", 0.2349, 0.2721, 0.7477], ["H", "2i", 0.281, 0.1461, 0.294], ["H", "2i", 0.3732, 0.744, 0.8434], ["H", "2i", 0.4273, 0.3002, 0.552], ["H", "2i", 0.4413, 0.2531, 0.4038], ["O", "2i", 0.0074, 0.137, 0.6263], ["O", "2i", 0.1464, 0.5306, 0.2691], ["O", "2i", 0.1983, 0.8206, 0.9242], ["O", "2i", 0.2696, 0.9596, 0.6268], ["O", "2i", 0.3636, 0.5198, 0.3955], ["O", "2i", 0.4315, 0.8326, 0.2381], ["O", "2i", 0.5001, 0.3065, 0.1568]], "relaxed_in": "r²SCAN+rVV10", "starting_structure": "a measured one from the Crystallography Open Database"}, "values": {"mean_charges_e": {"C": 0.44, "H": 0.14, "O": -1.18}, "charges_of_unlike_sites_e": {"C1": -0.01, "C2": 1.57, "C3": -0.03, "C4": -0.06, "C5": 0.48, "C6": -0.04, "C7": 1.69, "C8": 0.51, "C9": -0.01, "C10": 0.97, "C11": 0.01, "C12": 0.38, "C13": 0.61, "C14": -0.02, "C15": 0.49, "H1": 0.13, "H2": 0.09, "H3": 0.09, "H4": 0.09, "H5": 0.09, "H6": 0.1, "H7": 0.08, "H8": 0.09, "H9": 0.15, "H10": 0.65, "H11": 0.09, "H12": 0.09, "O1": -1.11, "O2": -1.23, "O3": -1.2, "O4": -1.23, "O5": -1.15, "O6": -1.14, "O7": -1.2}, "mean_basin_volumes_Å3": {"C": 8.5, "H": 5.5, "O": 15.9}}, "ground_state": {"method": "r²SCAN+rVV10", "program": "our DFT code", "energy_above_hull_meV_per_atom": 251, "magnetic_order": "none"}, "notes_on_the_results": {"notes": ["The basins leave out 4% of the cell, where the density is under 0.001 electrons per bohr³."]}, "run_times": {"this_property": ["Our DFT code, r²SCAN+rVV10 single point with Bader charges (68 atoms, 75 k-points): 1.7 min on 16 vCPUs (Intel Xeon)."]}}